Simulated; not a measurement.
{"material": "amorphous Si₆₂Ba₁₅Al₁₄Ca₉ oxynitride with 15% N", "family": "silicate glasses and oxynitrides", "design": {"base": "Si", "second": "Al", "second_percent": 14, "third": "Ba", "third_percent": 15, "fourth": "Ca", "fourth_percent": 9, "nitrogen": 15}, "nominal_atomic_percent": {"Al": 5.44, "Ba": 5.83, "Ca": 3.5, "N": 9.17, "O": 51.95, "Si": 24.1}, "method": "One cell of this glass, which learned potentials quenched from the melt and DFT then relaxed. One cell's values scatter about the glass's. Springs kept the hot anions from pairing. So fast a quench leaves more disorder than a real glass has, and the composition may really crystallise or unmix. VASP then calculated the cells in r²SCAN+rVV10 at one k-point, without spin. A cell counts as relaxed if no force is over 0.15 eV/Å. A learned potential proposes how the ions follow a strain or a field, and directions in which it slides are pinned. That can leave one cell's modulus a fifth too high. The moduli are Voigt's averages, an upper bound. Neighbours are counted within 1.32 times the cation's usual distance to its three nearest anions, and their means are over the cations. The mean bond length averages each kind of bond's median. The formation energy is from the elements' crystals and molecules, whose runs had their own cutoff and k-meshes, with no correction. The electrons' responses are plain r²SCAN's. The spectrum is of independent electrons on a finer mesh, with the empty bands raised by HSE06's shift. Tauc's line is fitted where α is 30,000 to 200,000 per cm, and no gap is given where it ends well below the cells' lowest transitions. The index is at 633 nm, from ε∞ in a finite field, with that spectrum's dispersion.", "check_against_measurements": {"summary": "Against measurements on dense films and bulk glasses of oxides and oxynitrides, this method's mean error, and its root-mean-square error in a change, were: density 1% low and 5% (45 cases); Young's modulus 18% low and 21% (29 cases); index 1% high and 3% (34 cases); dielectric constant κ 3% low and 37% (76 cases); Tauc gap 13% low and 23% (31 cases, and 1 with no value). Over amorphous materials of all sorts, they were 1% high and 2% for 50 bond lengths, and 1% high and 13% for 53 coordination numbers. No formation energy or thermal conductivity was compared.", "properties": {"density": {"bar": "met", "least_change_taken_as_resolved": "12%"}, "Young's modulus": {"bar": "missed, with an error in a change of 21% (23% among films), against a bar of 11% and 64% for predicting no change", "least_change_taken_as_resolved": "26%"}, "refractive index": {"bar": "missed, with an error in a change of 4.1% among films, against a bar of 3.5% and 19% for predicting no change", "least_change_taken_as_resolved": "7%"}, "dielectric constant κ": {"bar": "missed, with an error in a change of 37% (45% among films), against a bar of 15% and 90% for predicting no change", "least_change_taken_as_resolved": "57%"}, "Tauc gap": {"bar": "missed, with an error in a change of 23%, against a bar of 9% and 39% for predicting no change", "least_change_taken_as_resolved": "26%"}, "mean bond length": {"bar": "missed, with an error in a change of 2.7% among films, against a bar of 2% and 22% for predicting no change", "least_change_taken_as_resolved": "4%"}, "mean coordination number": {"bar": "missed, with an error in a change of 13% (15% among films), against a bar of 10% and 69% for predicting no change", "least_change_taken_as_resolved": "17%"}}}, "atoms_in_the_cell": {"Al": 7, "Ba": 5, "Ca": 3, "N": 9, "O": 53, "Si": 24}, "density_g_per_cm3": 3.048, "youngs_modulus_gpa": 74.91, "mean_coordination": 4.59, "mean_bond_length_angstrom": 2.002, "formation_energy_ev_per_atom": -2.811, "bulk_modulus_gpa": 60.236, "shear_modulus_gpa": 28.974, "failures": [], "structure_from_the_learned_potential": {"cubic_cell_side_angstrom": 11.325, "positions_angstrom": {"Al": [[2.979, 1.735, 2.915], [9.253, 1.646, 0.634], [8.897, 3.446, 10.056], [0.558, 11.05, 8.424], [10.569, 8.086, 3.993], [10.519, 3.919, 7.646], [5.454, 0.129, 10.665]], "Ba": [[3.936, 9.616, 2.274], [0.835, 3.88, 0.035], [8.511, 8.409, 0.55], [8.372, 4.944, 2.535], [5.918, 7.526, 5.73]], "Ca": [[8.306, 10.511, 4.859], [5.643, 0.086, 7.475], [0.875, 7.942, 8.578]], "N": [[7.613, 4.569, 9.402], [1.004, 7.447, 3.635], [10.014, 7.28, 2.408], [11.109, 5.659, 7.147], [0.724, 0.698, 5.473], [8.767, 3.532, 7.113], [2.572, 7.023, 9.961], [9.19, 1.31, 5.402], [6.517, 2.434, 5.592]], "O": [[7.93, 9.352, 6.713], [6.585, 5.014, 4.337], [10.954, 2.944, 4.166], [5.446, 3.91, 10.81], [7.322, 9.817, 2.834], [7.121, 5.926, 0.437], [8.958, 10.274, 9.065], [1.173, 6.357, 1.032], [1.859, 7.173, 6.176], [4.273, 1.404, 4.043], [8.819, 1.538, 10.12], [8.408, 0.312, 1.255], [2.812, 2.444, 6.327], [1.439, 1.168, 0.059], [0.049, 4.918, 2.639], [3.824, 7.115, 0.774], [6.305, 10.51, 9.489], [10.89, 8.203, 10.777], [0.474, 9.873, 7.095], [7.412, 8.215, 9.056], [10.796, 1.683, 1.467], [3.192, 2.628, 10.315], [10.634, 9.775, 4.61], [0.171, 2.716, 6.691], [3.753, 7.872, 4.288], [4.407, 3.473, 8.221], [2.027, 3.196, 3.0], [5.171, 9.021, 7.694], [6.341, 4.825, 6.95], [5.536, 1.588, 9.651], [1.85, 8.862, 0.666], [5.044, 8.527, 10.368], [10.513, 0.795, 8.337], [1.32, 4.842, 4.948], [1.929, 9.56, 4.967], [6.76, 1.106, 3.135], [0.975, 10.057, 9.763], [7.849, 1.037, 7.693], [9.762, 7.283, 5.32], [11.243, 10.516, 0.9], [5.304, 6.128, 9.752], [10.496, 3.78, 9.386], [1.843, 0.833, 8.042], [5.908, 11.044, 0.972], [3.727, 1.717, 1.348], [9.894, 8.015, 7.936], [3.715, 11.269, 10.748], [2.358, 4.846, 7.313], [9.002, 3.373, 0.485], [6.036, 11.149, 5.305], [1.724, 0.436, 2.571], [4.374, 4.264, 5.622], [8.386, 6.169, 7.225]], "Si": [[3.055, 1.297, 11.28], [2.217, 7.944, 4.701], [9.827, 6.768, 6.822], [1.5, 1.624, 6.713], [6.453, 5.198, 10.511], [10.739, 1.821, 5.314], [5.933, 8.979, 9.085], [8.555, 8.979, 8.119], [4.698, 2.96, 9.737], [5.821, 1.197, 4.491], [2.239, 7.311, 0.272], [7.093, 11.217, 2.073], [6.006, 4.113, 5.498], [1.3, 5.638, 6.348], [4.219, 7.115, 10.427], [0.583, 10.296, 5.515], [8.103, 2.124, 6.383], [3.519, 3.787, 6.906], [0.818, 3.95, 3.708], [7.746, 4.759, 7.736], [0.228, 6.583, 2.395], [0.505, 9.414, 11.173], [0.636, 0.579, 1.383], [9.006, 0.562, 8.789]]}}, "structure_relaxed_by_dft": {"cubic_cell_side_angstrom": 11.293, "positions_angstrom": {"Al": [[2.97, 1.704, 2.901], [9.218, 1.636, 0.645], [8.87, 3.444, 10.048], [0.549, 11.034, 8.399], [10.54, 8.076, 3.958], [10.485, 3.903, 7.63], [5.45, 0.123, 10.652]], "Ba": [[3.894, 9.58, 2.255], [0.85, 3.844, 0.041], [8.462, 8.367, 0.536], [8.368, 4.934, 2.547], [5.914, 7.52, 5.717]], "Ca": [[8.294, 10.469, 4.854], [5.598, 0.087, 7.474], [0.884, 7.941, 8.531]], "N": [[7.585, 4.56, 9.388], [1.009, 7.444, 3.6], [9.984, 7.26, 2.387], [11.074, 5.638, 7.117], [0.729, 0.704, 5.446], [8.737, 3.533, 7.084], [2.579, 7.027, 9.912], [9.157, 1.304, 5.384], [6.493, 2.444, 5.573]], "O": [[7.917, 9.321, 6.706], [6.59, 5.042, 4.343], [10.914, 2.947, 4.15], [5.391, 3.935, 10.795], [7.307, 9.761, 2.852], [7.099, 5.927, 0.45], [8.956, 10.248, 9.052], [1.162, 6.329, 1.001], [1.848, 7.155, 6.15], [4.264, 1.388, 4.03], [8.794, 1.535, 10.104], [8.384, 0.288, 1.253], [2.816, 2.439, 6.295], [1.42, 1.126, 0.052], [0.058, 4.905, 2.619], [3.808, 7.091, 0.77], [6.321, 10.496, 9.471], [10.841, 8.163, 10.72], [0.479, 9.857, 7.071], [7.412, 8.189, 9.054], [10.761, 1.678, 1.478], [3.166, 2.606, 10.28], [10.613, 9.762, 4.584], [0.173, 2.716, 6.669], [3.761, 7.846, 4.27], [4.402, 3.455, 8.196], [2.019, 3.163, 2.973], [5.162, 9.001, 7.698], [6.311, 4.827, 6.945], [5.536, 1.595, 9.663], [1.824, 8.836, 0.657], [5.057, 8.524, 10.377], [10.477, 0.813, 8.299], [1.335, 4.824, 4.925], [1.947, 9.542, 4.952], [6.748, 1.085, 3.136], [0.95, 10.039, 9.738], [7.813, 1.035, 7.674], [9.747, 7.272, 5.295], [11.169, 10.472, 0.902], [5.309, 6.142, 9.705], [10.463, 3.772, 9.368], [1.839, 0.846, 8.026], [5.885, 10.975, 0.986], [3.715, 1.658, 1.331], [9.887, 7.996, 7.914], [3.709, 11.21, 10.677], [2.35, 4.833, 7.302], [8.962, 3.363, 0.505], [6.035, 11.123, 5.322], [1.713, 0.404, 2.565], [4.358, 4.28, 5.598], [8.359, 6.168, 7.212]], "Si": [[3.036, 1.258, 11.227], [2.218, 7.922, 4.676], [9.803, 6.752, 6.796], [1.5, 1.625, 6.687], [6.43, 5.198, 10.489], [10.703, 1.818, 5.292], [5.939, 8.962, 9.084], [8.551, 8.954, 8.111], [4.679, 2.958, 9.721], [5.808, 1.194, 4.492], [2.226, 7.288, 0.249], [7.075, 11.158, 2.08], [5.992, 4.123, 5.485], [1.294, 5.618, 6.326], [4.216, 7.114, 10.396], [0.594, 10.276, 5.489], [8.075, 2.123, 6.363], [3.516, 3.782, 6.883], [0.821, 3.935, 3.686], [7.72, 4.754, 7.723], [0.228, 6.57, 2.37], [0.473, 9.379, 11.138], [0.616, 0.556, 1.386], [8.973, 0.569, 8.767]]}}, "run_times": ["melt and quench on the learned potential PET-MAD-S 1.6 (with VASP's single points, to correct its pressure), 6 runs (98 to 103 atoms): 5,642 to 15,181 s each on 4 vCPUs (AMD EPYC).", "r²SCAN+rVV10 relaxation in VASP, 6 runs (98 to 103 atoms): 361 to 801 s each on 16 vCPUs (AMD EPYC, Intel Xeon).", "r²SCAN response to a field in VASP, 4 runs (98 to 103 atoms): 1,227 to 2,889 s each on 16 vCPUs (AMD EPYC, Intel Xeon).", "r²SCAN+rVV10 force constants in VASP, 4 runs (98 to 103 atoms): 441 to 622 s each on 16 vCPUs (AMD EPYC, Intel Xeon).", "r²SCAN+rVV10 elastic constants in VASP, 6 runs (98 to 103 atoms): 432 to 866 s each on 16 vCPUs (AMD EPYC, Intel Xeon).", "HSE06 levels in VASP, 4 runs (98 to 103 atoms): 176 to 404 s each on 16 vCPUs (AMD EPYC, Intel Xeon).", "r²SCAN optical spectrum in VASP, 4 runs (98 to 103 atoms): 398 to 650 s each on 16 vCPUs (AMD EPYC, Intel Xeon)."]}